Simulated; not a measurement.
{"formula": "BiRhIrO6", "space_group": "P4_2nm", "property": "magnetic ground state among collinear orders", "method": {"name": "r²SCAN", "program": "The DFT code, and the DFT code for spin–orbit coupling, in r²SCAN's locally collinear form", "known_error": "On oxides and halides that come out as metals without a U in our tests, it told rightly whether a magnet has a net moment or is an antiferromagnet in 25 of 44, and gave moments to 32 of 38 that have no magnetic order. Its competing phases and elements may have used any of our builds. Put on one zero, their energies agreed within 0.13 meV per atom in nine of ten, but about one magnetic run in fifty ended in another state."}, "notes": ["The moments are spins alone, and a site's is that within a sphere whose radius is about 0.4 of its atom's shortest bond. That holds only a third to three quarters of a 4d or 5d ion's spin.", "A label such as O1 counts that element's sites, in the structure's order.", "The values with spin–orbit coupling rest on a further run, with no atom moved and the spins started along c. All the others leave it out.", "Without a U, r²SCAN can turn an insulating oxide or halide with moments into a metal.", "The magnetic orders were compared without spin–orbit coupling, which is strong on Ir, and can change which is lowest.", "r²SCAN can give a metal moments that are too large, or that the real one lacks, and can choose the wrong order."], "caution": "Some of these results are doubtful; see the notes after them.", "values": {"magnetic_order": "antiferromagnetic", "kind_of_order_is_decided_in_this_method": false, "net_moment_μB_per_formula_unit": 0.0, "site_moments_μB": {"Rh": [0.08, -0.08], "Ir": [0.45, -0.45], "O1": [0.04, -0.04], "O2": [0.07, -0.07], "O3": [0.1, -0.1]}, "with_spin_orbit": {"sizes_of_spin_moments_μB": {"Ir": 0.39}}, "without_it_on_the_same_k_points": {"sizes_of_spin_moments_μB": {"Ir": 0.46}}, "list_of_orders": [{"order": "the ground state's order (spins opposed in none of the Ir–Ir pairs at 4.70 Å and all at 5.88 Å)", "energy_meV_per_magnetic_atom": -1.2}, {"order": "spins opposed in all of the Ir–Ir pairs at 4.70 Å and half at 5.88 Å", "energy_meV_per_magnetic_atom": -0.9}, {"order": "spins opposed in none of the Ir–Ir pairs at 4.70 Å and half at 5.88 Å", "energy_meV_per_magnetic_atom": -0.3}, {"order": "parallel spins", "energy_meV_per_magnetic_atom": 0}]}, "structure": {"cell": {"a": 4.695, "c": 9.712}, "sites": [["Bi", "2a", 0, 0, 0], ["Rh", "2a", 0, 0, 0.333], ["Ir", "2a", 0, 0, 0.6679], ["O", "4c", 0.1752, 0.1752, 0.5014], ["O", "4c", 0.1974, 0.1974, 0.8227], ["O", "4c", 0.2058, 0.2058, 0.1775]], "relaxed_in": "r²SCAN", "starting_structure": "a calculated one from the Alexandria database"}, "ground_state": {"method": "r²SCAN", "program": "The DFT code, and the DFT code for spin–orbit coupling, in r²SCAN's locally collinear form", "energy_above_hull_meV_per_atom": 91}, "notes_on_the_results": {"notes": ["By their coarse meshes of k-points, the list's energies can be several meV off.", "The magnetic order is undecided, since the lowest states are too close to rank with confidence. One of them has a net moment of 1.0 μB per formula unit, and the values are for another. Spins are parallel out to 4.70 Å, and opposed in all of the Ir–Ir pairs at 5.88 Å and in none at 6.64 Å. The spins form alternating (001) layers, 4.9 Å apart.", "This is the lowest state found from eight collinear starts. The list's distances and energies, per Ir, are from rougher runs with fewer k-points, on the structure relaxed from parallel spins. With the full k-points, and relaxed only where that promised a gain, this state lies 0.5 meV per Ir below parallel spins. Relaxing this order promised next to no gain, so its structure is the one to which the parallel start relaxed. The list leaves out the state without moments, which lies at +101.", "With spin–orbit coupling, Ir's spin density can point many ways within each atom, and r²SCAN has no unique form for that. The run with it takes the locally collinear form, which follows the spin's direction at each point. The gap and Ir's spin can depend strongly on that choice, and on the code. The projected form, which is the DFT code's default and takes only the spin along one axis, tends to give narrower gaps, and the multicollinear form wider ones. None is known to be the most accurate.", "The integral of the spin density's size, whatever its direction, is 1.08 μB per formula unit with the coupling and 1.27 without it."]}}